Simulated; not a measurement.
{"formula": "Ba4AsS2", "space_group": "Cmcm", "property": "magnetic ground state among collinear orders", "method": {"name": "r²SCAN+rVV10", "program": "dft", "known_error": "On insulators without a U in our tests, it told rightly whether a magnet has a net moment or is an antiferromagnet in 124 of 135, missed measured ordered moments by 0.4 μB on average, and gave an order to 9 of 22 that really have none. Its competing phases and elements may have used any of our builds. Put on one zero, their energies agreed within 0.13 meV per atom in nine of ten, but about one magnetic run in fifty ended in another state."}, "notes": ["The moments are spins alone, and a site's is that within a sphere whose radius is about 0.4 of its atom's shortest bond.", "A label such as Ba2 counts that element's sites, in the structure's order."], "caution": "Some of these results are doubtful; see the notes after them.", "structure": {"cell": {"a": 4.58, "b": 14.753, "c": 15.078}, "sites": [["Ba", "4a", 0, 0, 0], ["Ba", "4c", 0, 0.4538, 0.25], ["Ba", "8f", 0, 0.2733, 0.6258], ["As", "4c", 0, 0.1155, 0.25], ["S", "8f", 0, 0.3659, 0.0578]], "relaxed_in": "r²SCAN+rVV10", "starting_structure": "a calculated one from the Alexandria database"}, "values": {"magnetic_order": "antiferromagnetic", "kind_of_order_is_decided_in_this_method": true, "net_moment_μB_per_formula_unit": 0.0, "site_moments_μB": {"Ba2": [0.07, -0.07], "Ba3": [0.04, -0.04]}, "list_of_orders": [{"order": "the ground state's order (spins opposed in none of the Ba2–Ba3 pairs at 4.45 Å, all of the Ba3–Ba3 pairs at 4.48 Å and all of the Ba2–Ba3 pairs at 6.26 Å)", "energy_meV_per_magnetic_atom": -2.3}, {"order": "spins opposed in none of the Ba2–Ba3 pairs at 4.45 Å, half of the Ba3–Ba3 pairs at 4.48 Å and half of the Ba2–Ba3 pairs at 6.26 Å", "energy_meV_per_magnetic_atom": -1.0}, {"order": "spins opposed in half of the Ba3–Ba3 pairs at 4.48 Å", "energy_meV_per_magnetic_atom": -0.8}, {"order": "parallel spins", "energy_meV_per_magnetic_atom": 0}]}, "ground_state": {"method": "r²SCAN+rVV10", "program": "dft", "energy_above_hull_meV_per_atom": 62}, "notes_on_the_results": {"notes": ["By their coarse meshes of k-points, the list's energies can be several meV off.", "Spins are parallel out to 4.44 Å, and opposed in all of the Ba3–Ba3 pairs at 4.48 Å and in none of the Ba2–Ba2 pairs at 4.58 Å. Each spin is spread over several atoms or lies between them. The spin density's absolute value adds up to 0.88 μB per formula unit, and the moments within atomic spheres, without their signs, to 0.16. The state that counts as parallel spins has a net moment of 0.98 μB per formula unit.", "This is the lowest state found from 20 collinear starts. The list's distances and energies, per magnetic atom, are from rougher runs with fewer k-points, on the structure relaxed from parallel spins. With the two compared states relaxed and with the full k-points, this state lies 2.5 meV per magnetic atom below parallel spins. Most of the moment lies outside the spheres of the atoms that count as magnetic, so these energies aren't couplings between those atoms' spins. The list leaves out the starts that lost their opposed spins, or that were compared only on other k-points, and some higher states. On the structure relaxed from parallel spins, this order lies 2.5 meV per magnetic atom below them with the full k-points, and 2.5 below them with a finer mesh. The atoms that count as magnetic here are 3/4 of the Ba."]}}